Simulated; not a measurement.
{"formula": "BaGeRuO6", "space_group": "P312", "property": "refractive index and optical absorption", "method": {"name": "r²SCAN by independent particles, moved to HSE06's gap, without excitons, local fields, phonons or spin–orbit coupling", "program": "dft", "known_error": "We have no test on magnets, and in our tests on 54 other crystals with direct gaps over 1.2 eV, it missed the refractive index measured below the gap by 3% on average."}, "notes": ["The onsets share the error of HSE06's gap. In our one test on a magnet of a 4d or 5d metal HSE06's gap was about 2 eV wider than the measured one, and in 44 magnetic insulators of 3d metals it missed by 0.7 eV on average.", "The remaining notes are on the crystal's structure and ground state.", "r²SCAN can choose the wrong magnetic order, or give one to a crystal that really has none."], "caution": "Some of these results are doubtful; see the notes after them.", "values": {"refractive_index_at_long_wavelengths": 2.3, "electronic_permittivity": 5.29, "refractive_index_at_589_nm": 2.5, "refractive_index_at_589_nm_by_polarisation": {"across c": 2.61, "along c": 2.27}, "birefringence_at_long_wavelengths": 0.257, "birefringence_at_589_nm": 0.364, "abbe_number": null, "onset_of_direct_absorption_at_1_per_μm_eV": 1.72, "onset_above_band_gap_eV": 0.01, "onset_of_direct_absorption_at_10_per_μm_eV": 2.39, "direct_absorption_at_589_nm_per_μm": 4.3, "efficiency_of_an_ideal_solar_cell_0.5_μm_thick_by_direct_absorption_percent": 28.0}, "structure": {"cell": {"a": 5.11, "c": 5.733}, "sites": [["Ba", "1a", 0, 0, 0], ["Ge", "1d", "1/3", "2/3", 0.5], ["Ru", "1f", "2/3", "1/3", 0.5], ["O", "6l", 0.0019, 0.3973, 0.311]], "relaxed_in": "r²SCAN", "starting_structure": "a calculated one from the Alexandria database"}, "ground_state": {"method": "r²SCAN", "program": "dft", "energy_above_hull_meV_per_atom": 55, "magnetic_order": "antiferromagnetic"}, "notes_on_the_results": {"notes": ["Every transition is moved up by 1.24 eV, which makes the least direct gap 1.72 eV, as in HSE06. That is also its band gap.", "The transition across r²SCAN's least direct gap is weak: its Kane energy 2|p|²/m is 0.03 eV, as a mean over polarisations (0.05 across c and 0.00 along c). No transition at that point up to 3.0 eV higher has a mean Kane energy of 1 eV.", "Some polarisation reaches 1 per μm at 1.72 eV, and at 1.89 eV all of them do, a spread of 0.17 eV. By axis, it is first reached at 1.72 eV across c and 1.79 eV along c.", "Up to 9 eV, the mean ε₂, smoothed by 0.1 eV, has peaks of 5.3 at 3.9 eV and 5.1 at 7.2 eV.", "Light of 589 nm lies above the direct gap, so the index there is the real part of a complex one, which we haven't tested and which can change fast with the wavelength. The mean index doesn't rise from 656 nm to 486, where it is 2.57 and 2.41, so it has no Abbe number.", "Sunlight (AM1.5G) offers 22.0 mA/cm² above the band gap of 1.72 eV, of which a film 500 nm thick on a mirror, with no reflection at its front, absorbs 21.5. With only the radiative loss of a perfect absorber with that gap, a film's efficiency would be 28.0%. That is as uncertain as the absorption near the edge.", "The shift exceeds the gap that it corrects, so the strength of the absorption near the edge is uncertain. Where that absorption is strong, the index is uncertain too, even at long wavelengths. In a magnet one shift for all transitions is crude, and those within an ion's own shell, which colour many such crystals, are missing. Its magnetic order, with its orbitals, has less symmetry than the given structure, and so adds to any difference between polarisations. Domains, or warmth, would average that part out.", "The order of its spins splits polarisations that the given structure makes alike, so the spread of the onsets is unsure, and the birefringence may owe something to that order.", "HSE06 can hold up moments and open a false gap in a compound of a 4d or 5d metal that is really a metal, as many ruthenates and molybdates are.", "The remaining notes are on the crystal's structure and ground state.", "In its magnetic order, a distortion strains the crystal by up to 2.9% and shifts atoms by up to 0.07 Å, which is averaged out in the structure that is given.", "Without a U, the gap in r²SCAN of a compound with moments on an open d shell can be several times too narrow.", "The ground state leaves out spin–orbit coupling, which is strong on Ru, and can change or remove the moments, and with them the order and any gap."]}, "run_times": {"this_property": ["HSE06 single point (18 atoms, 32 k-points, spin-polarised): 44 s on 16 vCPUs (AMD EPYC).", "r²SCAN single point with independent-particle optics, 2 runs (18 atoms, 450 k-points, spin-polarised): 65 s (1 k-point for the optics, 42 empty bands) and 41 min (76 empty bands, k·p interpolation between the k-points) on 16 vCPUs (AMD EPYC).", "Together these used 11 vCPU-hours."]}}